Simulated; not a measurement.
{"formula": "Ti4CoSb2", "space_group": "I4/mcm", "property": "Bader charges", "method": {"name": "r²SCAN, with Bader's analysis of the density", "program": "our DFT code", "known_error": "In our tests on over 100 crystals, our DFT code's and VASP's mean charges of an element differed by 0.01 e in the median, and by about 0.3 e at most, in perchlorates, where our DFT code's match a calculation with all the electrons."}, "notes": ["A Bader charge is not an oxidation state: in a salt it's usually smaller, and in an alloy it also counts how the atoms share the space.", "Our own script averages the atoms' charges, and gives any maximum of the density on a bond between two like atoms of a non-metal or metalloid to those atoms.", "Electrons between the atoms, as in an electride, count as an atom's unless the density has a maximum there.", "The values leave out spin–orbit coupling.", "The remaining notes are on the crystal's structure and ground state.", "r²SCAN puts the magnetic metals Cr, Fe and Co too low in energy beside many of their compounds, so one that has been made can seem unstable, most of all where that element is among its competing phases."], "caution": "The crystal's structure or ground state is in some doubt; see the notes after the results.", "values": {"mean_charges_e": {"Ti": 1.13, "Co": -1.77, "Sb": -1.37}, "mean_basin_volumes_Å3": {"Ti": 11.8, "Co": 17.2, "Sb": 32.3}}, "structure": {"cell": {"a": 10.335, "c": 4.833}, "sites": [["Ti", "16k", 0.08, 0.199, 0], ["Co", "4a", 0, 0, 0.25], ["Sb", "8h", 0.145, 0.645, 0]], "relaxed_in": "r²SCAN", "starting_structure": "a calculated one, made by putting other elements into a structure from the Materials Project or the Crystallography Open Database and relaxing it with the learned potential PET-OMat"}, "ground_state": {"method": "r²SCAN", "program": "our DFT code", "energy_above_hull_meV_per_atom": 49, "magnetic_order": "antiferromagnetic", "kind_of_order_is_decided_in_this_method": false}, "notes_on_the_results": {"notes": ["The remaining notes are on the crystal's structure and ground state.", "The magnetic order is undecided, since the lowest states are too close to rank with confidence. Only some starts reach its moments, and DFT often gives such a metal moments that the real one lacks, so this one's may not be real."]}, "run_times": {"this_property": ["Our DFT code, r²SCAN single point with Bader charges (28 atoms, 180 k-points, spin-polarised): 86 s on 16 vCPUs (AMD EPYC)."]}}